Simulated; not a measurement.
{"series": "the step X• + HCl → X–Cl + H (X is the site's own atom), at the dangling bonds in a stack of SiO₂ on strained Si₀.₅Ge₀.₅(001)", "what_changes": "the site", "about": "These values are gathered from the members' own records, and the series may have further members that aren't given here. A pair of members is compared in the methods that have both. The methods disagree on it if two put it in opposite orders, each by more than any stated margin, and it's otherwise too close to tell if one is within that margin. Signs are counted likewise. A percentage is null where the mean size is within the margin. Agreement between methods doesn't show that they're right.", "quantities": [{"quantity": "the barrier from the start, in eV", "methods_and_checks": ["Plane-wave PAW DFT, with waves that fade out about a cutoff of 510 eV and end at 561, the one k-point (¼, ¼, ¼) and 0.01 eV of Gaussian smearing. A learned potential proposed each route, and r²SCAN and HSE06 each relaxed its ends and its elastic band, unless a member's note says otherwise. The other hybrids are single points on HSE06's path, and the other functionals on r²SCAN's. Each member has its own lowest route, so the partner atoms can differ, as well as what the series changes. A route has a start and an end. Each is this route's own local minimum, with the reactants or the products side by side, and their lowest form can lie well under it. A site alone was relaxed once from the clean stack's structure, with no search for lower forms. Against 10 measured activation energies of H₂'s reaction with dangling bonds and of the H's loss, with zero-point terms, HSE06 was 0.35 eV off on average (16% of their size). That missed our marks, but beat predicting no change between like cases. The others' mean misses were: HISS 0.36 eV (17%), r²SCAN 0.39 eV (18%). At the Si and Ge of a channel, its barriers counted from H₂ in the gas were on average 0.33 eV too low (21%), and its energies to free an H atom 0.48 eV too high (18%). Some of the measured barriers count from H₂ dissolved in the oxide, which could move that first error by 0.1 eV (6%) either way. Those are all in Si, SiGe, SiC or SiO₂, and no other material's, passivant's or step's energy was checked. On SiO₂ on strained Si₀.₅Ge₀.₅(001): The disorder of so small a cell leaves a built-in field of about 0.5 V/nm in the film, in HSE06, which shifts its levels with depth."], "members": [{"member": "a dangling bond on Si, backed by three O, at H113, 3.6 Å into the amorphous SiO₂ from interface 2, strained Si₀.₅Ge₀.₅(001) under SiO₂", "note": "In HSE06 and r²SCAN the program warned that an end may lie above its minimum, which would make the barrier from it too low.", "HSE06": 0.4, "HISS": 0.52, "r²SCAN": 0.36, "r²SCAN+rVV10": 0.37, "RPBE": 0.28}, {"member": "a dangling bond on Si, backed by two Si and one Ge (a centre of the Pb family), at H106, 0.9 Å into the Si₀.₅Ge₀.₅ from interface 1, strained Si₀.₅Ge₀.₅(001) under SiO₂", "note": "In HSE06 and r²SCAN the H that is given off ends bonded to Ge93, and not as a free atom. In r²SCAN another route's end, with the products placed otherwise, lies 0.08 eV under this one's, so the barrier from there is that much higher."}, {"member": "a dangling bond on Si, backed by two Si and one Ge (a model of the Pb1 centre), at H109, 1.0 Å into the Si₀.₅Ge₀.₅ from interface 1, strained Si₀.₅Ge₀.₅(001) under SiO₂"}, {"member": "a dangling bond on Si, backed by two Si and one Ge, at H110, 0.8 Å into the Si₀.₅Ge₀.₅ from interface 2, strained Si₀.₅Ge₀.₅(001) under SiO₂", "note": "In HSE06 and r²SCAN the H that is given off ends bonded to Si4, and not as a free atom. In r²SCAN the path passes a well of at least 0.22 eV, so it is more than one step, and only one of its tops was climbed.", "RPBE": 0.3}]}, {"quantity": "the reverse barrier, in eV", "methods_and_checks": ["Plane-wave PAW DFT, with waves that fade out about a cutoff of 510 eV and end at 561, the one k-point (¼, ¼, ¼) and 0.01 eV of Gaussian smearing. A learned potential proposed each route, and r²SCAN and HSE06 each relaxed its ends and its elastic band, unless a member's note says otherwise. The other hybrids are single points on HSE06's path, and the other functionals on r²SCAN's. Each member has its own lowest route, so the partner atoms can differ, as well as what the series changes. A route has a start and an end. Each is this route's own local minimum, with the reactants or the products side by side, and their lowest form can lie well under it. A site alone was relaxed once from the clean stack's structure, with no search for lower forms. Against 10 measured activation energies of H₂'s reaction with dangling bonds and of the H's loss, with zero-point terms, HSE06 was 0.35 eV off on average (16% of their size). That missed our marks, but beat predicting no change between like cases. The others' mean misses were: HISS 0.36 eV (17%), r²SCAN 0.39 eV (18%). At the Si and Ge of a channel, its barriers counted from H₂ in the gas were on average 0.33 eV too low (21%), and its energies to free an H atom 0.48 eV too high (18%). Some of the measured barriers count from H₂ dissolved in the oxide, which could move that first error by 0.1 eV (6%) either way. Those are all in Si, SiGe, SiC or SiO₂, and no other material's, passivant's or step's energy was checked. On SiO₂ on strained Si₀.₅Ge₀.₅(001): The disorder of so small a cell leaves a built-in field of about 0.5 V/nm in the film, in HSE06, which shifts its levels with depth."], "members": [{"member": "a dangling bond on Si, backed by three O, at H113, 3.6 Å into the amorphous SiO₂ from interface 2, strained Si₀.₅Ge₀.₅(001) under SiO₂", "note": "In HSE06 and r²SCAN the program warned that an end may lie above its minimum, which would make the barrier from it too low.", "HSE06": 0.78, "HISS": 0.99, "LC-ωPBE": 1.09, "r²SCAN": 0.73, "r²SCAN+rVV10": 0.74, "RPBE": 0.49}, {"member": "a dangling bond on Si, backed by two Si and one Ge (a centre of the Pb family), at H106, 0.9 Å into the Si₀.₅Ge₀.₅ from interface 1, strained Si₀.₅Ge₀.₅(001) under SiO₂", "note": "In HSE06 and r²SCAN the H that is given off ends bonded to Ge93, and not as a free atom. In r²SCAN another route's end, with the products placed otherwise, lies 0.08 eV under this one's, so the barrier from there is that much higher.", "HSE06": 0.99, "HISS": 1.06, "LC-ωPBE": 1.11, "r²SCAN": 1.0, "r²SCAN+rVV10": 1.0, "RPBE": 0.95}, {"member": "a dangling bond on Si, backed by two Si and one Ge (a model of the Pb1 centre), at H109, 1.0 Å into the Si₀.₅Ge₀.₅ from interface 1, strained Si₀.₅Ge₀.₅(001) under SiO₂", "HSE06": 0.39, "HISS": 0.5, "r²SCAN": 0.27, "r²SCAN+rVV10": 0.28, "RPBE": 0.28}, {"member": "a dangling bond on Si, backed by two Si and one Ge, at H110, 0.8 Å into the Si₀.₅Ge₀.₅ from interface 2, strained Si₀.₅Ge₀.₅(001) under SiO₂", "note": "In HSE06 and r²SCAN the H that is given off ends bonded to Si4, and not as a free atom. In r²SCAN the path passes a well of at least 0.22 eV, so it is more than one step, and only one of its tops was climbed.", "HSE06": 1.41, "HISS": 1.62, "LC-ωPBE": 1.77, "r²SCAN": 1.42, "r²SCAN+rVV10": 1.41, "RPBE": 1.25}]}, {"quantity": "the reaction energy, in eV", "methods_and_checks": ["Plane-wave PAW DFT, with waves that fade out about a cutoff of 510 eV and end at 561, the one k-point (¼, ¼, ¼) and 0.01 eV of Gaussian smearing. A learned potential proposed each route, and r²SCAN and HSE06 each relaxed its ends and its elastic band, unless a member's note says otherwise. The other hybrids are single points on HSE06's path, and the other functionals on r²SCAN's. Each member has its own lowest route, so the partner atoms can differ, as well as what the series changes. A route has a start and an end. Each is this route's own local minimum, with the reactants or the products side by side, and their lowest form can lie well under it. A site alone was relaxed once from the clean stack's structure, with no search for lower forms. Against 10 measured activation energies of H₂'s reaction with dangling bonds and of the H's loss, with zero-point terms, HSE06 was 0.35 eV off on average (16% of their size). That missed our marks, but beat predicting no change between like cases. The others' mean misses were: HISS 0.36 eV (17%), r²SCAN 0.39 eV (18%). At the Si and Ge of a channel, its barriers counted from H₂ in the gas were on average 0.33 eV too low (21%), and its energies to free an H atom 0.48 eV too high (18%). Some of the measured barriers count from H₂ dissolved in the oxide, which could move that first error by 0.1 eV (6%) either way. Those are all in Si, SiGe, SiC or SiO₂, and no other material's, passivant's or step's energy was checked. On SiO₂ on strained Si₀.₅Ge₀.₅(001): The disorder of so small a cell leaves a built-in field of about 0.5 V/nm in the film, in HSE06, which shifts its levels with depth."], "members": [{"member": "a dangling bond on Si, backed by three O, at H113, 3.6 Å into the amorphous SiO₂ from interface 2, strained Si₀.₅Ge₀.₅(001) under SiO₂", "note": "In HSE06 and r²SCAN the program warned that an end may lie above its minimum, which would make the barrier from it too low.", "HSE06": -0.38, "r²SCAN": -0.37, "r²SCAN+rVV10": -0.37, "RPBE": -0.21}, {"member": "a dangling bond on Si, backed by two Si and one Ge (a centre of the Pb family), at H106, 0.9 Å into the Si₀.₅Ge₀.₅ from interface 1, strained Si₀.₅Ge₀.₅(001) under SiO₂", "note": "In HSE06 and r²SCAN the H that is given off ends bonded to Ge93, and not as a free atom. In r²SCAN another route's end, with the products placed otherwise, lies 0.08 eV under this one's, so the barrier from there is that much higher.", "HSE06": -0.28, "HISS": -0.29, "LC-ωPBE": -0.29, "r²SCAN": -0.37, "r²SCAN+rVV10": -0.37, "RPBE": -0.3}, {"member": "a dangling bond on Si, backed by two Si and one Ge (a model of the Pb1 centre), at H109, 1.0 Å into the Si₀.₅Ge₀.₅ from interface 1, strained Si₀.₅Ge₀.₅(001) under SiO₂", "HISS": 1.23, "LC-ωPBE": 1.21, "r²SCAN": 1.33, "r²SCAN+rVV10": 1.31, "RPBE": 1.48}, {"member": "a dangling bond on Si, backed by two Si and one Ge, at H110, 0.8 Å into the Si₀.₅Ge₀.₅ from interface 2, strained Si₀.₅Ge₀.₅(001) under SiO₂", "note": "In HSE06 and r²SCAN the H that is given off ends bonded to Si4, and not as a free atom. In r²SCAN the path passes a well of at least 0.22 eV, so it is more than one step, and only one of its tops was climbed.", "HSE06": -0.94, "HISS": -0.96, "LC-ωPBE": -0.94, "r²SCAN": -0.99, "r²SCAN+rVV10": -0.98, "RPBE": -0.95}]}, {"quantity": "the top's height over the separated reactants, with the site neutral, any molecule in the gas and any carrier at the band edge of Si₀.₅Ge₀.₅, in eV", "methods_and_checks": ["Plane-wave PAW DFT, with waves that fade out about a cutoff of 510 eV and end at 561, the one k-point (¼, ¼, ¼) and 0.01 eV of Gaussian smearing. A learned potential proposed each route, and r²SCAN and HSE06 each relaxed its ends and its elastic band, unless a member's note says otherwise. The other hybrids are single points on HSE06's path, and the other functionals on r²SCAN's. Each member has its own lowest route, so the partner atoms can differ, as well as what the series changes. A route has a start and an end. Each is this route's own local minimum, with the reactants or the products side by side, and their lowest form can lie well under it. A site alone was relaxed once from the clean stack's structure, with no search for lower forms. Against 10 measured activation energies of H₂'s reaction with dangling bonds and of the H's loss, with zero-point terms, HSE06 was 0.35 eV off on average (16% of their size). That missed our marks, but beat predicting no change between like cases. The others' mean misses were: HISS 0.36 eV (17%), r²SCAN 0.39 eV (18%). At the Si and Ge of a channel, its barriers counted from H₂ in the gas were on average 0.33 eV too low (21%), and its energies to free an H atom 0.48 eV too high (18%). Some of the measured barriers count from H₂ dissolved in the oxide, which could move that first error by 0.1 eV (6%) either way. Those are all in Si, SiGe, SiC or SiO₂, and no other material's, passivant's or step's energy was checked. On SiO₂ on strained Si₀.₅Ge₀.₅(001): The disorder of so small a cell leaves a built-in field of about 0.5 V/nm in the film, in HSE06, which shifts its levels with depth."], "members": [{"member": "a dangling bond on Si, backed by three O, at H113, 3.6 Å into the amorphous SiO₂ from interface 2, strained Si₀.₅Ge₀.₅(001) under SiO₂", "note": "In HSE06 and r²SCAN the program warned that an end may lie above its minimum, which would make the barrier from it too low.", "HSE06": 0.51, "HISS": 0.6, "LC-ωPBE": 0.8, "r²SCAN": 0.27, "r²SCAN+rVV10": 0.03, "RPBE": 0.68}, {"member": "a dangling bond on Si, backed by two Si and one Ge (a centre of the Pb family), at H106, 0.9 Å into the Si₀.₅Ge₀.₅ from interface 1, strained Si₀.₅Ge₀.₅(001) under SiO₂", "note": "In HSE06 and r²SCAN the H that is given off ends bonded to Ge93, and not as a free atom. In r²SCAN another route's end, with the products placed otherwise, lies 0.08 eV under this one's, so the barrier from there is that much higher."}, {"member": "a dangling bond on Si, backed by two Si and one Ge (a model of the Pb1 centre), at H109, 1.0 Å into the Si₀.₅Ge₀.₅ from interface 1, strained Si₀.₅Ge₀.₅(001) under SiO₂"}, {"member": "a dangling bond on Si, backed by two Si and one Ge, at H110, 0.8 Å into the Si₀.₅Ge₀.₅ from interface 2, strained Si₀.₅Ge₀.₅(001) under SiO₂", "note": "In HSE06 and r²SCAN the H that is given off ends bonded to Si4, and not as a free atom. In r²SCAN the path passes a well of at least 0.22 eV, so it is more than one step, and only one of its tops was climbed."}]}, {"quantity": "the reaction energy between the separated reactants and products, in eV", "methods_and_checks": ["Plane-wave PAW DFT, with waves that fade out about a cutoff of 510 eV and end at 561, the one k-point (¼, ¼, ¼) and 0.01 eV of Gaussian smearing. A learned potential proposed each route, and r²SCAN and HSE06 each relaxed its ends and its elastic band, unless a member's note says otherwise. The other hybrids are single points on HSE06's path, and the other functionals on r²SCAN's. Each member has its own lowest route, so the partner atoms can differ, as well as what the series changes. A route has a start and an end. Each is this route's own local minimum, with the reactants or the products side by side, and their lowest form can lie well under it. A site alone was relaxed once from the clean stack's structure, with no search for lower forms. Against 10 measured activation energies of H₂'s reaction with dangling bonds and of the H's loss, with zero-point terms, HSE06 was 0.35 eV off on average (16% of their size). That missed our marks, but beat predicting no change between like cases. The others' mean misses were: HISS 0.36 eV (17%), r²SCAN 0.39 eV (18%). At the Si and Ge of a channel, its barriers counted from H₂ in the gas were on average 0.33 eV too low (21%), and its energies to free an H atom 0.48 eV too high (18%). Some of the measured barriers count from H₂ dissolved in the oxide, which could move that first error by 0.1 eV (6%) either way. Those are all in Si, SiGe, SiC or SiO₂, and no other material's, passivant's or step's energy was checked. On SiO₂ on strained Si₀.₅Ge₀.₅(001): The disorder of so small a cell leaves a built-in field of about 0.5 V/nm in the film, in HSE06, which shifts its levels with depth."], "members": [{"member": "a dangling bond on Si, backed by three O, at H113, 3.6 Å into the amorphous SiO₂ from interface 2, strained Si₀.₅Ge₀.₅(001) under SiO₂", "note": "In HSE06 and r²SCAN the program warned that an end may lie above its minimum, which would make the barrier from it too low.", "HSE06": -0.37, "HISS": -0.46, "LC-ωPBE": -0.37, "r²SCAN+rVV10": -0.61, "RPBE": -0.04}, {"member": "a dangling bond on Si, backed by two Si and one Ge (a centre of the Pb family), at H106, 0.9 Å into the Si₀.₅Ge₀.₅ from interface 1, strained Si₀.₅Ge₀.₅(001) under SiO₂", "note": "In HSE06 and r²SCAN the H that is given off ends bonded to Ge93, and not as a free atom. In r²SCAN another route's end, with the products placed otherwise, lies 0.08 eV under this one's, so the barrier from there is that much higher.", "HSE06": 0.75, "LC-ωPBE": 0.6, "RPBE": 1.19}, {"member": "a dangling bond on Si, backed by two Si and one Ge (a model of the Pb1 centre), at H109, 1.0 Å into the Si₀.₅Ge₀.₅ from interface 1, strained Si₀.₅Ge₀.₅(001) under SiO₂", "HSE06": 1.5, "HISS": 1.39, "LC-ωPBE": 1.4, "r²SCAN": 1.4, "r²SCAN+rVV10": 1.18, "RPBE": 2.02}, {"member": "a dangling bond on Si, backed by two Si and one Ge, at H110, 0.8 Å into the Si₀.₅Ge₀.₅ from interface 2, strained Si₀.₅Ge₀.₅(001) under SiO₂", "note": "In HSE06 and r²SCAN the H that is given off ends bonded to Si4, and not as a free atom. In r²SCAN the path passes a well of at least 0.22 eV, so it is more than one step, and only one of its tops was climbed.", "HSE06": 1.26, "HISS": 1.13, "LC-ωPBE": 1.1, "r²SCAN": 1.15, "r²SCAN+rVV10": 0.92, "RPBE": 1.8}]}]}